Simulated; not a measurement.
{"formula": "K2CoSe2", "space_group": "Ibam", "property": "band gap", "method": {"name": "HSE06, without phonons or spin–orbit coupling", "program": "dft", "known_error": "In our tests on 44 magnetic insulators of 3d metals, HSE06 missed the measured gap, mostly an edge of absorption, by 0.7 eV on average, and was usually too wide."}, "notes": ["HSE06's band edges were sought on its k-mesh, at points where the ground state's bands lie at or near their edges, and where its own levels pointed to a narrower gap. So a place that symmetry doesn't fix is usually taken from those bands, and is only rough.", "HSE06 can open a false gap in a magnetic chalcogenide, pnictide or intermetallic compound of V, Cr, Fe, Co or Ni that is really a metal, or make a real gap far too wide: in one of our tests three times the measured one.", "Excitations within a partly filled d shell can absorb light far below this gap.", "Coordinates of k are in the reciprocal axes of the conventional cell.", "The remaining notes are on the crystal's structure and ground state.", "r²SCAN+rVV10 can choose the wrong magnetic order, or give one to a crystal that really has none."], "values": {"band_gap_eV": 3.45, "gap_type": "indirect, but nearly direct", "valence_top_at": "zone-boundary point k = (0, 0.5, 0.5)", "conduction_bottom_at": "near k = (0.25, 0, 0.25)", "least_direct_gap_eV": 3.47, "least_direct_gap_at": "near k = (0, 0, 0.5)"}, "structure": {"cell": {"a": 6.852, "b": 13.048, "c": 6.302}, "sites": [["K", "8j", 0.1692, 0.3551, 0], ["Co", "4a", 0, 0, 0.25], ["Se", "8j", 0.1871, 0.1033, 0]], "relaxed_in": "r²SCAN+rVV10", "starting_structure": "a calculated one from the Materials Project"}, "ground_state": {"method": "r²SCAN+rVV10", "program": "dft", "energy_above_hull_meV_per_atom": 0, "band_gap_eV": 1.55, "magnetic_order": "antiferromagnetic"}, "run_times": {"this_property": ["HSE06 single point with band energies (10 atoms, 32 k-points, bands at 5 k-points, spin-polarised): 77 s on 16 vCPUs (AMD EPYC)."]}}